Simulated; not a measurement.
{"formula": "SrTiO3", "space_group": "Pm-3m", "property": "the elastic constants, and the bulk, shear and Young's moduli", "method": {"name": "small strains, starting from the crystal as relaxed in r²SCAN", "program": "VASP 6.6.1", "run_in": "r²SCAN", "as_run": ["VASP strained the relaxed crystal, in r²SCAN."], "in_general": "The cell is strained slightly along each independent direction, its atoms are relaxed, and the elastic constants are read from the stresses, in the ground state's own method and magnetic order. The moduli are Hill's means for a dense polycrystal at 0 K. They say how a perfect crystal gives at first, and nothing of when it yields or breaks. Our DFT code, VASP or ABINIT gives the forces and stresses, and our own scripts fit the constants to them. Outside our DFT code they also relax the atoms, and they correct VASP's stress for its cutoff."}, "notes": ["VASP strained the relaxed crystal, in r²SCAN."], "structure": {"cell": {"a": 3.906}, "sites": [["Sr", "1a", 0, 0, 0], ["Ti", "1b", 0.5, 0.5, 0.5], ["O", "3c", 0, 0.5, 0.5]], "relaxed_in": "r²SCAN", "starting_structure": "a measured one from the Crystallography Open Database"}, "values": {"bulk_modulus_in_GPa": 189, "shear_modulus_in_GPa": 122, "Young's_modulus_in_GPa": 302}, "notes_on_the_results": {"notes": ["Elastic constants in GPa (atoms relaxed under strains of about 1%): C₁₁ = 352, C₁₂ = 108, C₄₄ = 123.", "A polycrystal, by Hill's mean: bulk modulus 189 GPa, shear modulus 122 GPa, Young's modulus 302 GPa, Poisson's ratio 0.23."]}, "run_times": {"this_calculation": ["The learned potential PET-OMat, finite-difference Hessian to precondition DFT's relaxation, 2 runs (5 atoms): 1 s each on 4 vCPUs (AMD EPYC).", "VASP, r²SCAN relaxation in a fixed cell for the elastic constants, 2 runs (5 atoms, 500 k-points, 1 step): 32 to 39 s each on 16 vCPUs (AMD EPYC).", "Together these used 19 vCPU-minutes."]}}